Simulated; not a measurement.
{"formula": "C8H20Cl4CuN2O4", "space_group": "P2_1/c", "property": "magnetic ground state among collinear orders", "method": {"name": "r²SCAN+rVV10", "program": "dft", "known_error": "On insulators without a U in our tests, it told rightly whether a magnet has a net moment or is an antiferromagnet in 124 of 135, missed measured ordered moments by 0.4 μB on average, and gave an order to 9 of 22 that really have none. Its competing phases and elements may have used any of our builds. Put on one zero, their energies agreed within 0.13 meV per atom in nine of ten, but about one magnetic run in fifty ended in another state."}, "notes": ["The moments are spins alone, and a site's is that within a sphere whose radius is about 0.4 of its atom's shortest bond.", "A label such as Cl1 counts that element's sites, in the structure's order.", "r²SCAN binds monovalent Cu in halides too weakly against divalent Cu and the metal, by 0.3 to 0.5 eV for each Cu atom in our tests against measurement. So it makes the real CuCl, CuBr and CuI unstable, and halides with less Cu too stable.", "Without a U, the gap in r²SCAN+rVV10 of a compound with moments on an open d shell can be several times too narrow."], "caution": "Some of these results are doubtful; see the notes after them.", "values": {"magnetic_order": "ferromagnetic", "kind_of_order_is_decided_in_this_method": false, "net_moment_μB_per_formula_unit": 1.0, "magnetisation_T": 0.03, "site_moments_μB": {"Cu": 0.58, "Cl1": 0.08, "Cl2": 0.08}, "list_of_orders": [{"order": "spins opposed in none of the Cu–Cu pairs at 5.13 Å, none at 7.00 Å and all at 14.91 Å", "energy_meV_per_magnetic_atom": 0.0}, {"order": "parallel spins", "energy_meV_per_magnetic_atom": 0}, {"order": "spins opposed in half of the Cu–Cu pairs at 5.13 Å, none at 7.00 Å and none at 14.91 Å", "energy_meV_per_magnetic_atom": 4.9}, {"order": "spins opposed in half of the Cu–Cu pairs at 5.13 Å, none at 7.00 Å and all at 14.91 Å", "energy_meV_per_magnetic_atom": 7.4}, {"order": "spins opposed in all of the Cu–Cu pairs at 5.13 Å, none at 7.00 Å and none at 14.91 Å", "energy_meV_per_magnetic_atom": 17.0}]}, "structure": {"cell": {"a": 14.91, "b": 7.002, "c": 7.5, "beta": 89.51}, "sites": [["N", "4e", 0.1417, 0.0232, 0.4774], ["H", "4e", 0.1078, 0.504, 0.8614], ["H", "4e", 0.1085, 0.5487, 0.0788], ["H", "4e", 0.1376, 0.1688, 0.502], ["H", "4e", 0.2363, 0.6914, 0.9372], ["H", "4e", 0.2648, 0.0341, 0.344], ["H", "4e", 0.2514, 0.5457, 0.2453], ["H", "4e", 0.2887, 0.1669, 0.6469], ["H", "4e", 0.3814, 0.7216, 0.0976], ["H", "4e", 0.4207, -0.0047, 0.5119], ["H", "4e", 0.4525, 0.0729, 0.0998], ["Cu", "2a", 0, 0, 0], ["C", "4e", 0.2368, 0.5376, 0.9611], ["C", "4e", 0.2871, 0.0118, 0.6295], ["C", "4e", 0.3818, 0.5669, 0.1221], ["C", "4e", 0.4328, 0.5361, 0.2907], ["O", "4e", 0.3992, 0.0365, 0.9248], ["O", "4e", 0.4837, 0.0975, 0.2174], ["Cl", "4e", 0.0198, 0.7107, 0.2686], ["Cl", "4e", 0.1528, 0.0288, 0.0286]], "relaxed_in": "r²SCAN+rVV10", "starting_structure": "a measured one from the Crystallography Open Database"}, "ground_state": {"method": "r²SCAN+rVV10", "program": "dft", "energy_above_hull_meV_per_atom": 95}, "notes_on_the_results": {"notes": ["By their coarse meshes of k-points, the list's energies can be several meV off.", "Its volume ends 5% smaller than in the measured structure from which it began. The calculation leaves out thermal and zero-point expansion.", "The magnetic order is undecided, since the lowest states are too close to rank with confidence. One of them has opposed spins and no net moment, and the values are for another. The pairs that Cl bridges at over 140° are Cu–Cl–Cu at 5.13 Å (166°).", "This is the lowest state found from nine collinear starts. The list's distances and energies, per Cu, are from rougher runs with fewer k-points, on the structure relaxed from parallel spins. With the full k-points, and relaxed only where that promised a gain, the best other state lies within 0.1 meV per Cu of it. The list leaves out further states, from +8.9 up."]}}